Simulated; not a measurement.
{"formula": "Ba2DySbO6", "space_group": "Fm-3m", "property": "shifts of the vibrations at Γ with pressure", "method": {"name": "harmonic modes at Γ, from force constants by perturbation theory in r²SCAN, in cells with 2% less and more volume, with the shape and atoms relaxed", "program": "Our DFT code, with our own scripts for the modes and their slopes", "known_error": "In our tests on 14 insulators without moments, half of 62 measured slopes, all under 10 cm⁻¹ per GPa, were met within 0.4, and nine in ten within 1.1."}, "notes": ["A Grüneisen parameter is −d ln ν/d ln V, and a slope is that times the frequency over the bulk modulus, both at zero pressure and 0 K.", "Under 50 cm⁻¹ neither a Grüneisen parameter nor a slope counts as a value, since a small error in the forces can change them much.", "In our tests, two codes' Grüneisen parameters differed by up to 0.15 for lines above 170 cm⁻¹, and mostly by up to 0.4 for those from 90 to 150, and none under 90 was compared. For a line near 90 cm⁻¹ that pressure softens fast, they were −5.9 and −4.4.", "Polar modes are taken at their transverse frequencies.", "Our tests of these vibrations against measurement had no crystal with a partly filled 4f shell in the core.", "The values leave out spin–orbit coupling.", "The remaining notes are on the crystal's structure and ground state.", "Dy is calculated as trivalent, with its 4f electrons held in the core, so their moment and levels are left out. Its PAW file is pslibrary's, regenerated with an added f projector that was set by agreement with VASP.", "The gap in r²SCAN is usually too narrow, but the 4f levels that are left out, above all Pr's and Tb's, can really lie inside a wide gap, and make the real one narrower still.", "The ground state's values with spin–orbit coupling are our DFT code's without it, plus the changes that VASP finds in r²SCAN, since our DFT code can't add it with our PAW files that hold 4f electrons in the core."], "caution": "Some of these results are doubtful; see the notes after them.", "structure": {"cell": {"a": 8.434}, "sites": [["Ba", "8c", 0.25, 0.25, 0.25], ["Dy", "4a", 0, 0, 0], ["Sb", "4b", 0.5, 0.5, 0.5], ["O", "24e", 0.2639, 0, 0]], "relaxed_in": "r²SCAN", "starting_structure": "a measured one from the Crystallography Open Database"}, "values": {"highest_mode_slope_cm-1_per_GPa": 8.0, "highest_mode_gruneisen_parameter": 1.54, "least_gruneisen_parameter_of_modes_from_50_cm-1": 0.37, "modes": [{"frequency_cm-1": 27, "symmetry": "T1g", "allowed_in": "neither Raman nor infrared", "gruneisen_parameter": null, "slope_cm-1_per_GPa": null, "kinetic_energy_and_motion": "O 100%"}, {"frequency_cm-1": 101, "symmetry": "T2g", "allowed_in": "Raman", "gruneisen_parameter": 2.6, "slope_cm-1_per_GPa": 1.8, "kinetic_energy_and_motion": "Ba 99%"}, {"frequency_cm-1": 107, "symmetry": "T1u", "allowed_in": "infrared", "gruneisen_parameter": 3.2, "slope_cm-1_per_GPa": 2.4, "kinetic_energy_and_motion": "Ba 57%, O 17%"}, {"frequency_cm-1": 191, "symmetry": "T1u", "allowed_in": "infrared", "gruneisen_parameter": 1.59, "slope_cm-1_per_GPa": 2.1, "kinetic_energy_and_motion": "Dy 59%, O 30%"}, {"frequency_cm-1": 236, "symmetry": "T2u", "allowed_in": "neither Raman nor infrared", "gruneisen_parameter": 0.37, "slope_cm-1_per_GPa": 0.6, "kinetic_energy_and_motion": "O 100%"}, {"frequency_cm-1": 322, "symmetry": "T1u", "allowed_in": "infrared", "gruneisen_parameter": 0.56, "slope_cm-1_per_GPa": 1.2, "kinetic_energy_and_motion": "Sb 53%, O 44%"}, {"frequency_cm-1": 372, "symmetry": "T2g", "allowed_in": "Raman", "gruneisen_parameter": 0.55, "slope_cm-1_per_GPa": 1.4, "kinetic_energy_and_motion": "O 99%"}, {"frequency_cm-1": 579, "symmetry": "Eg", "allowed_in": "Raman", "gruneisen_parameter": 2.32, "slope_cm-1_per_GPa": 9.2, "kinetic_energy_and_motion": "O 100%; stretches Sb–O"}, {"frequency_cm-1": 615, "symmetry": "T1u", "allowed_in": "infrared", "gruneisen_parameter": 2.06, "slope_cm-1_per_GPa": 8.7, "kinetic_energy_and_motion": "O 94%; stretches Sb–O"}, {"frequency_cm-1": 764, "symmetry": "A1g", "allowed_in": "Raman", "gruneisen_parameter": 1.54, "slope_cm-1_per_GPa": 8.0, "kinetic_energy_and_motion": "O 100%; stretches Sb–O"}], "bulk_modulus_GPa": 147}, "ground_state": {"method": "r²SCAN", "program": "our DFT code", "energy_above_hull_meV_per_atom": 0, "magnetic_order_without_4f_moments": "none"}, "notes_on_the_results": {"notes": ["The line at 27 cm⁻¹ would turn imaginary within the range of volume, so its slope holds only close to the relaxed crystal.", "A separate calculation of its harmonic spectrum, by frozen waves, found no imaginary mode at its own wavevectors."]}, "run_times": {"this_property": ["Our DFT code, r²SCAN relaxation in a fixed cell, 3 runs (10 atoms, 7×7×7 k-mesh): from 12 s (1 step) to 18 s (3 steps) on 4 vCPUs (AMD EPYC), summing to 46 s.", "Our DFT code, r²SCAN DFPT Γ-point phonons with their ground state, 3 runs (10 atoms, 4×4×4 k-mesh): 3.1 to 4.1 min each on 4 vCPUs (Intel Xeon), summing to 10 min.", "Together these used 45 vCPU-minutes."]}}